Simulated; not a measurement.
{"formula": "Ca3SiO5", "space_group": "Cm", "property": "band gap under pressure", "method": {"name": "r²SCAN, from cells of slightly less and more volume with the shape and atoms relaxed, at 0 K", "program": "dft", "known_error": "In our tests of r²SCAN on nine mostly stiff crystals without moments, the gap's dE/d ln V was on average 1.0 eV from the measured one and its dE/dP 7 meV per GPa, though a soft crystal's error per GPa can be many times that."}, "notes": ["The remaining notes are on the crystal's structure and ground state.", "The gap in r²SCAN is typically 20 to 30% too narrow, by our tests."], "caution": "Some of these results are doubtful; see the notes after them.", "values": {"gap_slope_with_pressure_meV_per_GPa": 30.7, "gap_slope_with_log_volume_eV": -2.75, "least_direct_gap_slope_with_log_volume_eV": -2.75, "hydrostatic_bulk_modulus_GPa": 89.8}, "structure": {"cell": {"a": 12.198, "b": 7.082, "c": 9.198, "beta": 116.02}, "sites": [["Ca", "2a", 0, 0, 0], ["Ca", "2a", 0.146, 0, 0.614], ["Ca", "2a", 0.4157, 0, 0.352], ["Ca", "4b", 0.1794, 0.2476, 0.3079], ["Ca", "4b", 0.2067, 0.2384, 0.9472], ["Ca", "4b", 0.4219, 0.261, 0.6595], ["Si", "2a", 0.4699, 0, -0.0006], ["Si", "2a", 0.6903, 0, 0.6613], ["Si", "2a", 0.8934, 0, 0.2941], ["O", "2a", 0.0223, 0, 0.2754], ["O", "2a", 0.0526, 0, 0.7849], ["O", "2a", 0.2143, 0, 0.1543], ["O", "2a", 0.2956, 0, 0.5224], ["O", "2a", 0.3206, 0, 0.9004], ["O", "2a", 0.5227, 0, 0.1982], ["O", "2a", 0.7483, 0, 0.5312], ["O", "2a", 0.7667, 0, 0.1289], ["O", "2a", 0.7996, 0, 0.8441], ["O", "4b", 0.0202, 0.3113, 0.9476], ["O", "4b", 0.1077, 0.3141, 0.6426], ["O", "4b", 0.3893, 0.3111, 0.3924]], "relaxed_in": "r²SCAN", "starting_structure": "a calculated one from the Alexandria database"}, "ground_state": {"method": "r²SCAN", "program": "dft", "energy_above_hull_meV_per_atom": 56, "band_gap_eV": 4.49, "magnetic_order": "none"}, "notes_on_the_results": {"notes": ["With 2% less and more volume (steps of 0.02 in ln V), and the shape and atoms relaxed, the pressure changes by +1.89 and −1.70 GPa, which is a bulk modulus of 89.8 GPa. Each 1% of volume changes a by 0.39%, b by 0.17% and c by 0.48%, and the angles too.", "The r²SCAN gap changes by +54 meV when squeezed and by −56 meV when stretched, so dE/d ln V is −2.75 eV and dE/dP is 30.7 meV per GPa.", "The gap stays direct, so the least direct gap has nearly the same slope.", "A small strain leads to a lower energy, so the structure may be unstable, and these results are for it with its symmetry kept.", "The remaining notes are on the crystal's structure and ground state.", "Another structure of this formula, one from the Materials Project in space group P-1, lies 40 meV per atom below the crystal."]}, "run_times": {"this_property": ["r²SCAN relaxation in a fixed cell, 7 runs (27 atoms, 108 k-points): from 21 s (4 steps) to 71 s (5 steps) on 16 vCPUs, summing to 4.5 min.", "r²SCAN single point with band energies, 3 runs (27 atoms, bands at 32 k-points): from 8 s to 40 s (both of those: 30 k-points) on 16 vCPUs, summing to 57 s.", "Together these used 87 vCPU-minutes."]}}